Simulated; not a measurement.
{"formula": "CaYPd8B2", "space_group": "P6/mmm", "property": "electric field gradients and quadrupole couplings", "method": {"name": "r²SCAN", "program": "our DFT code", "known_error": "In our tests on 74 crystals, 83 quadrupole couplings of various elements lay typically 10% from the measured ones, and within 25% four times in five, though small ones can be far off."}, "notes": ["The gradients are for atoms at rest. Vzz is the tensor's principal value of largest size. A coupling is the size of eQVzz/h, for the isotope's tabulated quadrupole moment Q (Stone, IAEA, INDC(NDS)-0833, 2021). A site's number counts its element's sites in the structure's order."], "caution": "Some of these results are doubtful; see the notes after them.", "structure": {"cell": {"a": 5.41, "c": 7.517}, "sites": [["Ca", "1a", 0, 0, 0], ["Y", "1b", 0, 0, 0.5], ["Pd", "2d", "1/3", "2/3", 0.5], ["Pd", "6i", 0.5, 0, 0.1959], ["B", "2c", "1/3", "2/3", 0]], "relaxed_in": "r²SCAN", "starting_structure": "a calculated one, made by putting other elements into a structure from the Materials Project or the Crystallography Open Database and relaxing it with the learned potential PET-OMat"}, "values": {"sites": {"Ca": {"Vzz_1e21_V_per_m2": 2.16, "asymmetry": 0.0, "isotope": "43Ca", "quadrupole_coupling_size_MHz": 2.13, "highest_NQR_line_MHz": 0.456}, "Y": {"Vzz_1e21_V_per_m2": 8.11, "asymmetry": 0.0}, "Pd1": {"Vzz_1e21_V_per_m2": -7.04, "asymmetry": 0.0, "isotope": "105Pd", "quadrupole_coupling_size_MHz": 112, "highest_NQR_line_MHz": 33.7}, "Pd2": {"Vzz_1e21_V_per_m2": -10.6, "asymmetry": 0.37, "isotope": "105Pd", "quadrupole_coupling_size_MHz": 169, "highest_NQR_line_MHz": 49.4}, "B": {"Vzz_1e21_V_per_m2": -0.62, "asymmetry": 0.0, "Vzz_axis": "along c", "isotope": "11B", "quadrupole_coupling_size_MHz": 0.61, "highest_NQR_line_MHz": 0.305}}}, "ground_state": {"method": "r²SCAN", "program": "our DFT code", "energy_above_hull_meV_per_atom": 43, "magnetic_order": "none"}, "notes_on_the_results": {"notes": ["By Löwdin's projections, B's p orbital along the axis of Vzz holds 0.91 electrons, and the two across it 0.78 each on average. These counts move charge from anions to cations, so they compare only between sites with like neighbours, and to about 0.03 electron. In our tests an imbalance of under 0.2 electron followed the gradient poorly.", "The gradient at Pd1 and Pd2 is what is left of large parts that cancel. In our repeats of gradients over 0.3 × 10²¹ V/m² that passed our other checks, our DFT code's and VASP's sizes differed by over a quarter at 3 of 36 sites of Pd and 12 of 55 of Pt.", "At Ca, Y, Pd1 and Pd2, a coarser mesh of k-points may change the gradient by up to a quarter, or by 0.04 × 10²¹ V/m² where it is small."]}, "run_times": {"this_property": ["Our DFT code, r²SCAN single point with electric field gradients (12 atoms, 1,296 k-points): 8 s on 16 vCPUs (AMD EPYC).", "Our DFT code, r²SCAN single point with electric field gradients (12 atoms, 567 k-points): 19 s on 4 vCPUs (AMD EPYC).", "Our DFT code, r²SCAN single point (12 atoms, 567 k-points): 26 s on 4 vCPUs (AMD EPYC).", "Together these used 5.1 vCPU-minutes."]}}